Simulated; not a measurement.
{"formula": "LiGdOS", "space_group": "P4/nmm", "property": "effective masses", "method": {"name": "r²SCAN without spin–orbit coupling or phonons, as the bare bands' conductivity masses, averaged over each edge's carriers at 300 K", "program": "The DFT code and BoltzTraP2 26.3.1", "known_error": "We have no test on magnets, whose masses depend strongly on the functional."}, "notes": ["A carrier's mass is the harmonic mean over directions.", "The distance to the next band is the least at one k-point, among the states within 0.1 eV of the edge.", "Spin–orbit coupling on its heavy atoms can change the masses markedly.", "The moments are held in their order, which a real crystal may have lost at 300 K. Another order, even of nearly the same energy, can halve or double a heavy mass.", "The remaining notes are on the crystal's structure and ground state.", "The gap in r²SCAN is typically 20 to 30% too narrow, by our tests.", "r²SCAN can choose the wrong magnetic order, or give one to a crystal that really has none."], "structure": {"origin_choice": 2, "cell": {"a": 3.863, "c": 8.596}, "sites": [["Li", "2a", 0.75, 0.25, 0], ["Gd", "2c", 0.25, 0.25, 0.3642], ["O", "2b", 0.75, 0.25, 0.5], ["S", "2c", 0.25, 0.25, 0.83]], "relaxed_in": "r²SCAN", "starting_structure": "a calculated one from the Open Quantum Materials Database"}, "values": {"electron_mass_mₑ": 0.54, "electron_masses_by_direction_mₑ": {"in the ab plane": 0.4, "along c": 1.6}, "electron_density_of_states_mass_mₑ": 0.61, "effective_density_of_conduction_states_at_300_K_per_cm3": 1.2e+19, "conduction_bottom_at": "Γ", "distance_to_the_next_conduction_band_of_its_spin_eV": 0.24, "hole_mass_mₑ": 1.2, "hole_masses_by_direction_mₑ": {"in the ab plane": 1.1, "along c": 1.5}, "hole_density_of_states_mass_mₑ": 3.1, "effective_density_of_valence_states_at_300_K_per_cm3": 1.4e+20, "valence_top_at": "Γ", "distance_to_the_next_valence_band_of_its_spin_eV": 0.0}, "ground_state": {"method": "r²SCAN", "program": "dft", "energy_above_hull_meV_per_atom": 41, "magnetic_order": "antiferromagnetic"}, "notes_on_the_results": {"notes": ["Two bands of one spin meet at the valence top, to within 5 meV."]}, "run_times": {"this_property": ["r²SCAN single point with band energies (8 atoms, 294 k-points, bands at 50 k-points, spin-polarised): 32 s on 4 vCPUs (Intel Xeon).", "r²SCAN single point with band energies, 5 runs (8 atoms, 294 k-points, spin-polarised): from 17 s (bands at 248 k-points) to 22 s (bands at 320 k-points) on 16 vCPUs (Intel Xeon), summing to 93 s.", "BoltzTraP2, band interpolation and Boltzmann transport (8 atoms, 10 bands, 599 irreducible k-points): 23 s on 4 vCPUs (AMD EPYC).", "Together these used 28 vCPU-minutes."]}}